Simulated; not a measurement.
{"formula": "Bi2Te3", "space_group": "R3m", "property": "Raman spectrum", "method": {"name": "harmonic modes at Γ, from force constants by displacements in r²SCAN+rVV10, and Born charges and Raman tensors by perturbation theory in r²SCAN, with Placzek's formula for a powder's areas at 532 nm and 300 K, off resonance", "program": "The DFT code, with our own scripts for the modes, their symmetries and their areas", "known_error": "In our tests on 40 insulators, half of 110 measured Raman lines were met within 1.4%, and nine in ten within 7%."}, "notes": ["Strongest means of largest area. Widths aren't calculated, and a narrow line may stand taller.", "Only a few kinds of bond are examined in naming a mode's motion, so it may also stretch others.", "Polar modes are given at their transverse frequencies, with only the Raman area that is scattered within about 15 cm⁻¹ of those. Their longitudinal and oblique waves scatter at other frequencies, and are left out of the lines, the total and the shares.", "The vibrations are calculated without spin–orbit coupling, which can shift them with such heavy atoms.", "Stability away from Γ wasn't calculated.", "The remaining notes are on the crystal's structure and ground state.", "The ground state's two gaps alone don't show whether spin–orbit coupling has inverted the bands.", "Without spin–orbit coupling, the gap in r²SCAN+rVV10 of a compound of Pb, Bi or Po can be far wider than the real one, as it is in PbTe and Bi₂Te₃.", "With spin–orbit coupling a gap in r²SCAN+rVV10 is usually too narrow, unless the bands are inverted, so it needn't be nearer the real one than the gap without."], "caution": "Some of these results are doubtful; see the notes after them.", "structure": {"cell": {"a": 4.371, "c": 32.132}, "sites": [["Bi", "3a", 0, 0, 0], ["Bi", "3a", 0, 0, 0.13], ["Te", "3a", 0, 0, 0.2799], ["Te", "3a", 0, 0, 0.5169], ["Te", "3a", 0, 0, 0.7318]], "relaxed_in": "r²SCAN+rVV10", "starting_structure": "a calculated one from the Alexandria database"}, "values": {"lines_allowed_by_symmetry": 8, "strongest_line_cm-1": null, "strongest_line_percent_of_area": null, "strongest_line_efficiency_1e-9_per_cm_per_sr": null, "total_efficiency_1e-9_per_cm_per_sr": null, "lines": [{"frequency_cm-1": 33, "symmetry": "E", "area_percent_of_strongest": null, "kinetic_energy_and_motion": "Bi 76%, Te 24%"}, {"frequency_cm-1": 63, "symmetry": "A1", "area_percent_of_strongest": null, "kinetic_energy_and_motion": "Bi 52%, Te 48%"}, {"frequency_cm-1": 77, "symmetry": "E", "area_percent_of_strongest": null, "kinetic_energy_and_motion": "Te 64%, Bi 36%; stretches Bi–Te"}, {"frequency_cm-1": 102, "symmetry": "E", "area_percent_of_strongest": null, "kinetic_energy_and_motion": "Te 77%, Bi 23%"}, {"frequency_cm-1": 104, "symmetry": "E", "area_percent_of_strongest": null, "kinetic_energy_and_motion": "Te 88%"}, {"frequency_cm-1": 108, "symmetry": "A1", "area_percent_of_strongest": null, "kinetic_energy_and_motion": "Te 94%; stretches Bi–Te"}, {"frequency_cm-1": 140, "symmetry": "A1", "area_percent_of_strongest": null, "kinetic_energy_and_motion": "Te 58%, Bi 42%; stretches Bi–Te"}, {"frequency_cm-1": 147, "symmetry": "A1", "area_percent_of_strongest": null, "kinetic_energy_and_motion": "Te 52%, Bi 48%"}], "optical_modes_by_where_symmetry_allows_them": {"Raman and infrared": "4A1 + 4E"}, "mean_electronic_permittivity": 18.95}, "measured": ["Measured on Bi2Te3 (R-3m): electronic permittivity 50 (single crystal, along c, infrared optics).", "Measured on Bi2Te3 (R-3m): electronic permittivity 85 (in the basal plane).", "Measured on Bi2Te3 (phase not stated): electronic permittivity 85 (in the basal plane, 15 K, infrared reflectance)."], "ground_state": {"method": "r²SCAN+rVV10", "program": "dft", "energy_above_hull_meV_per_atom": 10, "magnetic_order": "none"}, "notes_on_the_results": {"notes": ["In r²SCAN+rVV10 the least direct gap is only 0.58 eV, under our limit of 0.7 eV, below which a response of third order depends strongly on the gap, and may not be converged. So the lines' areas are unsettled, and nothing that rests on them counts as a value.", "Its lines under 50 cm⁻¹ aren't counted among the strongest, in the shares or in the efficiencies. They lie close to the laser's own line, and their areas go nearly as the inverse square of an unsure frequency. As calculated, and in percent of the strongest line above 50 cm⁻¹, the area is 3 at 33 cm⁻¹.", "By the unsettled areas, the line of largest area above 50 cm⁻¹, at 63 cm⁻¹ and of symmetry A1, has an efficiency of 151364 × 10⁻⁹ per cm and steradian, and 36% of the area of all the transverse lines above 50 cm⁻¹. Together, they have 419784 × 10⁻⁹ per cm and steradian.", "In the vibration at 63 cm⁻¹, with the largest move of an atom taken as 0.1 Å, the first-order changes of length include +0.01 to +0.06 Å for Bi–Te (3.05 to 3.28 Å long, and changing most at 3.28).", "For the three strongest lines above 50 cm⁻¹ by the unsettled areas, the sites with at least 15% of the kinetic energy are: Bi1 (27%), Bi2 (25%), Te2 (24%) and Te1 (24%) in the A1 line at 63 cm⁻¹; Te2 (54%) and Te1 (21%) in the E line at 102 cm⁻¹; Te3 (58%), Bi2 (20%) and Bi1 (16%) in the E line at 77 cm⁻¹. An element's sites are numbered in the structure's order.", "With a least direct gap of only 0.58 eV in r²SCAN+rVV10, the Raman strengths are rough, and in our test a gap of 1.2 eV gave ZnO the wrong strongest line. They grow fast as a gap narrows, so any error in the gap shows in them, and a laser of 2.33 eV that is near the real gap, or above it, gives other strengths, by resonance.", "The remaining notes are on the crystal's structure and ground state.", "The crystal lies 10 meV per atom above another structure of this formula, a measured one (COD 9012064) in space group R-3m."]}, "run_times": {"this_property": ["r²SCAN+rVV10 finite-difference Γ-point phonons with their ground state (5 atoms, 338 k-points): 49 s on 16 vCPUs (AMD EPYC).", "r²SCAN DFPT permittivity and Born charges with their ground state (5 atoms, 338 k-points, further k-points of its own for the field's response): 47 s on 16 vCPUs (AMD EPYC).", "r²SCAN DFPT Raman tensors and χ⁽²⁾ with their ground state (5 atoms, 64 k-points, 392-point k-mesh for the density and further k-points of its own for the field's response): 6.4 min on 16 vCPUs (AMD EPYC).", "Together these used 2.1 vCPU-hours."]}}